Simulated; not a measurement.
{"title": "A matched pair for the selective deposition of Al₂O₃: Al(iBu)₃, with SiMe₃(NMe₂) as the inhibitor, on Mo(110) and on SiO₂", "precursor": "Al(iBu)₃ [triisobutylaluminium]", "inhibitor": "SiMe₃(NMe₂) [(dimethylamino)trimethylsilane]", "co-reactant": "H₂O [water]", "series": ["Selective deposition: Al(iBu)₃ [triisobutylaluminium], after SiMe₃(NMe₂) [(dimethylamino)trimethylsilane], on two surfaces. The first is each member in turn, and the second is amorphous SiO₂ with 4.1 OH per nm²", "Selective deposition: each precursor, after SiMe₃(NMe₂) [(dimethylamino)trimethylsilane], on two surfaces. The first is bare Mo(110), and the second is amorphous SiO₂ with 4.1 OH per nm²"], "method": "Plane-wave PAW DFT, on periodic slabs. Learned potentials quenched any glass and proposed the poses and paths, and r²SCAN+rVV10 refined the lowest, so it gives the structures, bond lengths and charges. The other functionals' energies are single points on those structures, with hybrids only where the slab has a gap. A lower pose or path may exist, and only a few sorts of first reaction were searched. On a layer those were up to three sorts at what is left of the surface, and one attack on the inhibitor.", "known_errors": "Such calculations failed our test of whether they predict a measured selectivity. A kinetic rule, which we fixed beforehand, turned their energies into a call of growth on one surface, on the other, or with no selectivity. It was right for 22 of 50 published cases (44%), where always saying “no selectivity” is right for 25. Of the 25 selective cases it got 6 and had 3 backwards, and it called 9 of the other 25 selective. Where all the functionals agreed it was right for 19 of 38. On 24 further cases it got 11, as does that same guess. This tests the slabs, the energies and that rule together, and says nothing of any one energy's accuracy. The simpler comparisons of rates that are given here weren't tested themselves, and neither they nor the methods' agreement should be read as a forecast of whether or where a film grows. Each surface is one small, ideal patch, which is taken to stay as it is. A rate is that of the most reactive site that was found, however scarce, so a face with few such sites can seem as reactive as one with many. Steps, grain boundaries, dirt, later reactions, the precursor's decomposition in the gas and the growth of nuclei are left out, so a ratio of first steps' rates isn't a film's selectivity. This method's transition states missed our check against measurements: r²SCAN+rVV10 put 18 of 19, mostly of small molecules on silicon and metals, lower against the gas than experiments do, and was off by 0.38 eV on average (76% of their mean size, or 3.7 decades in a rate at 250 °C), and rev-vdW-DF2 by 0.30 eV (59%). A second check judged r²SCAN+rVV10's mean errors by pass marks that we fixed beforehand. Its measurements are mostly of small molecules, and its desorptions mostly of weakly bound ones, near 200 K. The 55 free-energy barriers to desorption from metals were 22% off, mostly too high, which passes, but is no better than guessing one value for all (rev-vdW-DF2 was 30% off, mostly too low, and misses). Without Au and Ag r²SCAN+rVV10's error is 32%, which would miss. The 31 on bare oxides and graphite were 18% off, which passes (rev-vdW-DF2 was 29% off, and misses). The 20 prefactors of desorption were 1.5 decades off, mostly too high, which only just passes, but is no better than guessing one value for all. The 16 free-energy barriers to a first reaction on metals were 26% off, mostly too low, which misses (rev-vdW-DF2 was 26% off, mostly too low, and misses). The 14 free-energy barriers to a layer's decomposition on metals were 51% off, mostly too high, which misses, and is no better than guessing one value for all (rev-vdW-DF2 was 50% off, and misses). The worst was four times too high, in a perfect layer that left its fragments no free site, and 3 more layers gave no value. The 10 chances that a precursor reacts at a collision were 4.2 decades off, too high in 8, which misses, and is no better than guessing one value for all (rev-vdW-DF2 was 4.0 decades off, too high in 8, and misses). About half of those references are our estimates from the dose that saturates a face, whereas the calculation is for its best site. The 12 chances that H₂ or CH₄ reacts at a collision with a metal were 1.6 decades off, too high in 12, which passes (rev-vdW-DF2 was 1.0 decades off, too high in 10, and passes). The 43 full layers' densities were 27% off, which misses. On metals the outcome was right for 42 of 43 molecules that react on heating, and 18 of 27 that leave whole, which misses. Another 5 of its slowest cases hadn't ended. No rate was checked for a precursor of Mo, Ru or Hf, on a native oxide, or for any precursor on a layer. The SiO₂ slab isn't in its lowest form. The values here count from the slab as it was prepared, unless they say otherwise.", "definitions": "Energies are electronic ones, in eV, with no zero-point term. A binding energy, a top and a reaction energy count from the surface and the molecule apart, and are negative where they lie lower. A reaction's top is its highest saddle, or what stands in for one, and its products may lie higher still. Its barrier is that top above the whole molecule's bound state, as it's given. No barrier was searched between that state and the gas or a path's start, so the desorption barrier is taken as the binding's size. A reaction's values are those of the site where its path was followed, and its product may lie lower at another. A table of the fastest reaction's rates takes each method's own fastest at each temperature. But on a layer each reaction's way in from the gas was followed too, and gives the top where it's the harder step. A layer's loss counts from the intact layer, with any co-reactant apart. It's that of one of the better-held molecules, so a weaker one may go sooner, and the last ones later. A method that has no value for it is given r²SCAN+rVV10's in the fates. Those and the uptakes are a freshly dosed layer's, before any co-reactant. A star marks what is bound to the surface, and ·H a molecule or ligand that has taken up a hydrogen.", "rates": {"about": "Rates are by transition-state theory, from each named method's energies on r²SCAN+rVV10's structures, with a value for each temperature. The spread is the range of the methods' logarithms. rev-vdW-DF2 and optB88-vdW are close kin, so their agreement shows little. Gases are ideal, with their translation, rigid rotation, symmetry number and spin. Calculated vibrations are r²SCAN+rVV10's harmonic ones, of the whole molecule and of the surface's light atoms that it engages. A small imaginary one counts as real, and any under 50 cm⁻¹ is raised to that. Estimated vibrations come from a rule of ours, which turns a gas's rigid motions into soft vibrations and is fitted to calculated ones, so their prefactors are only typical ones. On 919 calculated states, most of them outside that fit, it misses the free energy's thermal part by 12% on average (about 13-fold in a rate at 280 °C), and by far more with bulky ligands, so it's shifted to match a like calculated state where there is one. For a bulky precursor that is bonded or reacting on an insulator's layer, that shift instead comes from fits of ours to how tightly its structure is held, made on about 4,000 calculated states. With each face left out in turn, they miss those states' thermal part by 5% on average (about threefold in a rate at 250 °C). They're less sure in the most crowded states, and at a top that is no saddle. On a conductor's layer the same fits are used, and are less sure, since they were made on insulators. They're corrected there by half of their mean miss on the clean face, for that precursor or else for others. Every site is taken to cover 0.2 nm², to match the calculated one, to ignore its neighbours and to trap each molecule that strikes it while it's empty. Desorption follows from that by detailed balance. “At once” marks a constant over kT/h, about 10¹³ s⁻¹, where this theory fails and no spread is given. A reaction's rate is how fast an unreacted site is converted for good, if that were its only reaction. A product can fall back until its by-product leaves, or until a further step uses it up, which is assumed to take a second. Only the time that a site spends unreacted is counted, so a rate can exceed that step's. A layer's group that leaves as a molecule counts as lost only once it's in the gas. An H atom that splits off an arriving molecule on a metal is assumed not to return. The rate includes the wait for a molecule, so it can't exceed the collisions, and methods that all reach that limit may still differ on the barrier. Tunnelling, other conformers and a weakly bound molecule's free gliding are left out, so the spread isn't the whole error. These are single steps on an ideal face, and not rates of growth.", "celsius": [150, 250, 350], "pressures_Pa": {"precursor": 10, "inhibitor": 100, "co-reactant": 100}}, "surfaces": {"Mo(110)": {"is": "bare Mo(110)", "work_function_eV": {"r²SCAN+rVV10": 4.75}}, "SiO₂": {"is": "amorphous SiO₂ with 4.1 OH per nm²", "note": "This is one patch of 1.5 nm² of one glass, whose sites differ from each other and from other patches'. It has strained small rings, and hollows about 5 Å deep.", "slab's_band_edges_from_the_vacuum_eV": {"r²SCAN+rVV10": {"highest_filled": -8.15, "lowest_empty": -1.93}, "HSE06-D3(BJ)": {"highest_filled": -9.09, "lowest_empty": -1.75}}}}, "precursor_on_the_clean_surfaces": {"Mo(110)": {"cell": "1.54 nm², 88 atoms before the gas, 3×3 k-points and 510 eV", "whole_molecule": {"held_by": "3 bonds between its Al and the face's Mo and 3 bonds between its C and the face's Mo", "shortest_distances_Å": {"its Al to the face's Mo": 2.7, "its C to the face's Mo": 2.59}, "its_most_stretched_bond": "C–H, by 4%", "binding_energy_eV": {"r²SCAN+rVV10": -3.04, "rev-vdW-DF2": -2.59, "optB88-vdW": -2.58, "spread": "0.46 eV (15%)"}, "vibrations": "calculated", "desorption": {"log10_prefactor_per_second_at_250_C": 20.8, "log10_rate_constant_per_second": {"r²SCAN+rVV10": [-16.1, -9.0, -4.3], "rev-vdW-DF2": [-10.7, -4.7, -0.6], "optB88-vdW": [-10.6, -4.6, -0.5], "spread": [5.5, 4.4, 3.8]}}}, "fastest_reaction_by_r²SCAN+rVV10_at_250_C": {"equation": "Al(iBu)₃ → C₁₂H₂₆Al* + H*, by C–H scission", "doubts": ["Some of these results are doubtful; see the notes after them."], "sort": "scission of one of its C–H bonds", "lengths_at_its_top_Å": {"C–H, parting": 1.68}, "barrier_eV": {"r²SCAN+rVV10": 0.48, "rev-vdW-DF2": 0.46, "optB88-vdW": 0.51, "spread": "0.05 eV (10%)"}, "top_eV": {"r²SCAN+rVV10": -2.56, "rev-vdW-DF2": -2.13, "optB88-vdW": -2.06, "spread": "0.50 eV (20%)"}, "vibrations": "calculated and estimated", "log10_prefactor_per_second_at_250_C": 13.2, "notes_on_the_results": {"doubts": ["Another proposed path, which might be lower, came to nothing in DFT.", "Its reaction energy is that of a lower form of the product, to which no way was calculated."]}}, "log10_rate_of_the_fastest_reaction_per_site_per_second": {"r²SCAN+rVV10": [4.3, 4.2, 4.2], "rev-vdW-DF2": [4.3, 4.2, 4.2], "optB88-vdW": [4.3, 4.2, 4.2], "spread": [0.0, 0.0, 0.0]}, "other_reactions": [{"equation": "Al(iBu)₃ → Al(iBu)₂* + iBu*"}]}, "SiO₂": {"cell": "1.45 nm², 101 atoms before the gas, 1×1 k-points and 540 eV", "whole_molecule": {"held_by": "1 bond between its Al and the face's O", "shortest_distances_Å": {"its Al to the face's O": 1.99}, "bader_charge_of_the_bound_molecule_e": 0.05, "binding_energy_eV": {"r²SCAN+rVV10": -1.5, "rev-vdW-DF2": -1.31, "optB88-vdW": -1.67, "HSE06-D3(BJ)": -1.55, "ωB97M-V": -1.51, "spread": "0.36 eV (24%)"}, "vibrations": "calculated", "desorption": {"log10_prefactor_per_second_at_250_C": 19.5, "log10_rate_constant_per_second": {"r²SCAN+rVV10": [2.7, 5.9, 8.1], "rev-vdW-DF2": [4.9, 7.7, 9.6], "optB88-vdW": [0.6, 4.2, 6.7], "HSE06-D3(BJ)": [2.0, 5.4, 7.6], "ωB97M-V": [2.5, 5.8, 7.9], "spread": [4.3, 3.5, 2.9]}}}, "fastest_reaction_by_r²SCAN+rVV10_at_250_C": {"equation": "O–H* + Al(iBu)₃ → O–Al(iBu)₂* + isobutane", "sort": "exchange of its iBu with the face's O–H", "lengths_at_its_top_Å": {"O–H, parting": 1.12, "Al–C, parting": 2.11, "H–C, forming": 1.51, "Al–O, forming": 1.93}, "barrier_eV": {"r²SCAN+rVV10": 0.38, "rev-vdW-DF2": 0.38, "optB88-vdW": 0.44, "HSE06-D3(BJ)": 0.45, "ωB97M-V": 0.57, "spread": "0.19 eV (50%)"}, "top_eV": {"r²SCAN+rVV10": -1.11, "rev-vdW-DF2": -0.93, "optB88-vdW": -1.23, "HSE06-D3(BJ)": -1.1, "ωB97M-V": -0.94, "spread": "0.30 eV (27%)"}, "reaction_energy_with_the_by_product_in_the_gas_eV": {"r²SCAN+rVV10": -2.65, "rev-vdW-DF2": -2.52, "optB88-vdW": -2.78, "HSE06-D3(BJ)": -2.7, "ωB97M-V": -2.64, "spread": "0.26 eV (10%)"}, "the_same_with_the_product_settled_to_a_lower_form_which_the_rates_do_not_use_eV": {"r²SCAN+rVV10": -2.78, "rev-vdW-DF2": -2.63, "optB88-vdW": -2.92, "HSE06-D3(BJ)": -2.82, "ωB97M-V": -2.76, "spread": "0.29 eV (10%)"}, "desorption_barrier_of_the_by_product_eV": {"r²SCAN+rVV10": 0.32, "rev-vdW-DF2": 0.31, "optB88-vdW": 0.43, "HSE06-D3(BJ)": 0.36, "ωB97M-V": 0.34, "spread": "0.12 eV (38%)"}, "vibrations": "calculated", "log10_prefactor_per_second_at_250_C": 11.7}, "log10_rate_of_the_fastest_reaction_per_site_per_second": {"r²SCAN+rVV10": [4.3, 4.2, 4.2], "rev-vdW-DF2": [4.3, 4.2, 3.8], "optB88-vdW": [4.3, 4.2, 4.2], "HSE06-D3(BJ)": [4.3, 4.2, 4.2], "ωB97M-V": [4.3, 4.2, 3.9], "spread": [0.0, 0.0, 0.4]}, "other_reactions": [{"equation": "Al(iBu)₃ → AlC₈H₁₈* + C₄H₉*", "doubts": ["Some of these results are doubtful; see the notes after them."], "notes_on_the_results": {"doubts": ["Its reaction energy is that of a lower form of the product, to which no way was calculated."]}}]}}, "inhibitor_on_the_clean_surfaces": {"Mo(110)": {"cell": "1.12 nm², 64 atoms before the gas, 3×3 k-points and 510 eV", "whole_molecule": {"held_by": "1 bond between its N and the face's Mo", "shortest_distances_Å": {"its N to the face's Mo": 2.45}, "its_most_stretched_bond": "Si–N, by 5%", "bader_charge_of_the_bound_molecule_e": -0.12, "binding_energy_eV": {"r²SCAN+rVV10": -1.33, "rev-vdW-DF2": -1.1, "optB88-vdW": -1.15, "spread": "0.23 eV (17%)"}, "vibrations": "calculated", "desorption": {"log10_prefactor_per_second_at_250_C": 18.6, "log10_rate_constant_per_second": {"r²SCAN+rVV10": [3.2, 6.1, 8.1], "rev-vdW-DF2": [5.9, 8.4, 10.0], "optB88-vdW": [5.3, 7.9, 9.6], "spread": [2.7, 2.3, 1.9]}}}, "fastest_reaction_by_r²SCAN+rVV10_at_250_C": {"equation": "SiMe₃(NMe₂) → C₅H₁₄NSi* + H*, by C–H scission", "doubts": ["Some of these results are doubtful; see the notes after them."], "sort": "scission of one of its C–H bonds", "lengths_at_its_top_Å": {"C–H, parting": 1.43}, "bader_charge_of_the_gas's_atoms_at_its_end_e": -1.11, "barrier_eV": {"r²SCAN+rVV10": 0.41, "rev-vdW-DF2": 0.4, "optB88-vdW": 0.48, "spread": "0.08 eV (20%)"}, "top_eV": {"r²SCAN+rVV10": -0.92, "rev-vdW-DF2": -0.7, "optB88-vdW": -0.67, "spread": "0.25 eV (27%)"}, "vibrations": "calculated", "log10_prefactor_per_second_at_250_C": 12.0, "notes_on_the_results": {"doubts": ["Its reaction energy is that of a lower form of the product, to which no way was calculated."]}}, "log10_rate_of_the_fastest_reaction_per_site_per_second": {"r²SCAN+rVV10": [5.4, 5.3, 5.3], "rev-vdW-DF2": [5.4, 5.3, 4.8], "optB88-vdW": [5.4, 5.2, 4.6], "spread": [0.0, 0.1, 0.7]}, "other_reactions": [{"equation": "SiMe₃(NMe₂) → SiC₄H₁₂N* + CH₃*", "doubts": ["Some of these results are doubtful; see the notes after them."], "notes_on_the_results": {"doubts": ["Its reaction energy is that of a lower form of the product, to which no way was calculated."]}}, {"equation": "SiMe₃(NMe₂) → SiMe₃* + NMe₂*", "doubts": ["Some of these results are doubtful; see the notes after them."], "notes_on_the_results": {"doubts": ["No path was found.", "On its path the molecule comes near its periodic image, so the values include that contact."]}}]}, "SiO₂": {"cell": "1.45 nm², 101 atoms before the gas, 1×1 k-points and 540 eV", "whole_molecule": {"held_by": "1 hydrogen bond between its N and the face's H", "shortest_distances_Å": {"its N to the face's H": 1.61}, "its_most_stretched_bond": "Si–N, by 3%", "bader_charge_of_the_bound_molecule_e": 0.12, "binding_energy_eV": {"r²SCAN+rVV10": -1.08, "rev-vdW-DF2": -1.06, "optB88-vdW": -1.3, "HSE06-D3(BJ)": -1.18, "ωB97M-V": -1.06, "spread": "0.24 eV (22%)"}, "vibrations": "calculated", "desorption": {"log10_prefactor_per_second_at_250_C": 18.4, "log10_rate_constant_per_second": {"r²SCAN+rVV10": [6.5, 8.8, 10.3], "rev-vdW-DF2": [6.8, 9.0, 10.5], "optB88-vdW": [4.0, 6.7, 8.6], "HSE06-D3(BJ)": [5.4, 7.9, 9.6], "ωB97M-V": [6.9, 9.1, 10.6], "spread": [2.9, 2.4, 2.0]}}}, "fastest_reaction_by_r²SCAN+rVV10_at_250_C": {"equation": "O–H* + SiMe₃(NMe₂) → O–SiMe₃* + HNMe₂", "doubts": ["Some of these results are doubtful; see the notes after them."], "sort": "exchange of its NMe₂ with the face's O–H", "lengths_at_its_top_Å": {"O–H, parting": 2.16, "H–N, forming": 1.02, "Si–O, forming": 1.93}, "barrier_eV": {"r²SCAN+rVV10": 0.45, "rev-vdW-DF2": 0.48, "optB88-vdW": 0.43, "HSE06-D3(BJ)": 0.54, "ωB97M-V": 0.38, "spread": "0.16 eV (36%)"}, "top_eV": {"r²SCAN+rVV10": -0.64, "rev-vdW-DF2": -0.59, "optB88-vdW": -0.87, "HSE06-D3(BJ)": -0.64, "ωB97M-V": -0.68, "spread": "0.28 eV (44%)"}, "reaction_energy_with_the_by_product_in_the_gas_eV": {"r²SCAN+rVV10": -0.99, "rev-vdW-DF2": -0.92, "optB88-vdW": -1.02, "HSE06-D3(BJ)": -1.01, "ωB97M-V": -1.0, "spread": "0.10 eV (10%)"}, "desorption_barrier_of_the_by_product_eV": {"r²SCAN+rVV10": 0.51, "rev-vdW-DF2": 0.47, "optB88-vdW": 0.66, "HSE06-D3(BJ)": 0.54, "ωB97M-V": 0.54, "spread": "0.19 eV (37%)"}, "vibrations": "calculated", "log10_prefactor_per_second_at_250_C": 12.1, "notes_on_the_results": {"doubts": ["An approximate top stands in for its transition state, so its rate is rough.", "Its top is a saddle that a separate search of ours found, and wasn't converged again here."]}}, "log10_rate_of_the_fastest_reaction_per_site_per_second": {"r²SCAN+rVV10": [4.4, 3.3, 2.6], "rev-vdW-DF2": [3.8, 2.8, 2.2], "optB88-vdW": [5.2, 5.1, 4.4], "HSE06-D3(BJ)": [4.1, 3.3, 2.6], "ωB97M-V": [4.8, 3.7, 2.9], "spread": [1.4, 2.3, 2.2]}}}, "inhibitor_layers": {"Mo(110)": {"form": "a layer of SiC₅H₁₄N from SiMe₃(NMe₂), held by C–Mo and N–Mo bonds (SiMe₃(NMe₂) → SiC₅H₁₄N* + ½ H₂)", "molecules_in_the_cell": 3, "molecules_per_nm2": 2.0, "height_Å": 5.5, "bonds_to_the_face": {"C–Mo": {"for_each_molecule": 2.3, "mean_Å": 2.36}, "N–Mo": {"for_each_molecule": 1.0, "mean_Å": 2.44}}, "share_of_the_face_hidden_from_above": 0.82, "widest_opening_from_above_Å": 1.9, "widest_opening_with_one_missing_Å": 7.2, "energy_of_adding_the_first_eV": {"r²SCAN+rVV10": -1.64, "rev-vdW-DF2": -1.46, "optB88-vdW": -1.42, "spread": "0.22 eV (13%)"}, "loss_by_heat": {"equation": "C₅H₁₄NSi* → CH₂* + C₄H₁₂NSi*", "doubts": ["Only the scission of one of each molecule's Si–C bonds was searched. Its other bonds may part far sooner.", "Some of these results are doubtful; see the notes after them."], "top_eV": {"r²SCAN+rVV10": 0.28, "rev-vdW-DF2": 0.26, "optB88-vdW": 0.36, "spread": "0.10 eV (36%)"}, "vibrations": "calculated and estimated", "log10_rate_of_crossing_its_top_per_molecule_per_second": {"r²SCAN+rVV10": [9.5, 10.1, 10.5], "rev-vdW-DF2": [9.8, 10.3, 10.7], "optB88-vdW": [8.6, 9.4, 9.9], "spread": [1.2, 0.9, 0.8]}, "notes_on_the_results": {"doubts": ["By r²SCAN+rVV10 at 250 °C its product mostly falls back, so its rate of crossing is an upper limit on its decomposing by this path.", "In C₅H₁₄NSi* → CH₂* + C₄H₁₂NSi* nothing was followed to the gas. Its products lie where the path ended, which may be far above their lowest places. So the molecule may decompose nearly as fast as it crosses that top."]}}, "loss_by_H₂O": {"equation": "C₅H₁₄NSi* + H₂O → SiMe₃(NMe₂) + OH*", "doubts": ["Some of these results are doubtful; see the notes after them."], "top_eV": {"r²SCAN+rVV10": 0.18, "rev-vdW-DF2": 0.24, "optB88-vdW": 0.16, "spread": "0.08 eV (44%)"}, "reaction_energy_with_the_by_product_in_the_gas_eV": {"r²SCAN+rVV10": 0.45, "rev-vdW-DF2": 0.39, "optB88-vdW": 0.39, "spread": "0.06 eV (13%)"}, "the_same_with_the_product_settled_to_a_lower_form_which_the_rates_do_not_use_eV": {"r²SCAN+rVV10": -0.12, "rev-vdW-DF2": -0.11, "optB88-vdW": -0.07, "spread": "0.05 eV (42%)"}, "vibrations": "calculated", "log10_rate_per_molecule_per_second": {"r²SCAN+rVV10": [1.1, 1.3, 1.6], "rev-vdW-DF2": [0.4, 0.8, 1.1], "optB88-vdW": [1.3, 1.5, 1.7], "spread": [0.9, 0.7, 0.6]}, "notes_on_the_results": {"doubts": ["This is of H₂O's binding. The face has rearranged under the bound molecule, in that 1 of its Mo–H and 1 of its Mo–C bonds parted. The binding includes that, and no barrier to it was searched for.", "The layer is crowded, in that its weakest molecule gains 0.4 eV less than a lone one in r²SCAN+rVV10. Any one molecule's loss can relieve that, so a fast loss may only thin the layer."]}}}, "SiO₂": {"form": "a layer of SiC₃H₉ from SiMe₃(NMe₂), held by Si–O bonds, in place of some of the face's H (SiMe₃(NMe₂) + H* → SiC₃H₉* + C₂H₇N)", "molecules_in_the_cell": 4, "molecules_per_nm2": 2.8, "height_Å": 3.1, "bonds_to_the_face": {"Si–O": {"for_each_molecule": 1.0, "mean_Å": 1.67}}, "share_of_the_face_hidden_from_above": 0.79, "widest_opening_from_above_Å": 3.2, "widest_opening_with_one_missing_Å": 5.1, "face's_protons_left_in_the_cell": {"O–H": 2}, "energy_of_adding_the_first_eV": {"r²SCAN+rVV10": -1.06, "rev-vdW-DF2": -0.97, "optB88-vdW": -1.11, "HSE06-D3(BJ)": -1.12, "ωB97M-V": -1.06, "spread": "0.15 eV (14%)"}, "loss_by_heat": {"equation": "C₃H₉OSi* + H* → C₃H₁₀OSi", "doubts": ["Some of these results are doubtful; see the notes after them."], "top_eV": {"r²SCAN+rVV10": 1.49, "rev-vdW-DF2": 1.39, "optB88-vdW": 1.46, "HSE06-D3(BJ)": 1.59, "ωB97M-V": 1.52, "spread": "0.20 eV (13%)"}, "reaction_energy_with_the_by_product_in_the_gas_eV": {"r²SCAN+rVV10": 2.16, "rev-vdW-DF2": 1.95, "optB88-vdW": 2.21, "HSE06-D3(BJ)": 2.31, "ωB97M-V": 2.17, "spread": "0.36 eV (17%)"}, "vibrations": "calculated and estimated", "log10_rate_per_molecule_per_second": {"r²SCAN+rVV10": [-5.6, -1.4, 1.1], "rev-vdW-DF2": [-3.7, -0.4, 1.9], "optB88-vdW": [-6.0, -1.5, 1.2], "HSE06-D3(BJ)": [-7.2, -2.5, 0.2], "ωB97M-V": [-5.7, -1.7, 0.8], "spread": [3.5, 2.1, 1.7]}, "notes_on_the_results": {"doubts": ["Its top has no imaginary vibration among the atoms that were moved, so it's very flat, or needs more of the face to move.", "A path with a saddle 0.28 eV lower was passed over, for its poorer product or its other stages.", "The step C₃H₉OSi* + H* → C₃H₁₀OSi uses up a cell's 2 remaining acidic H, so by itself it can take at most 2 of its 4 molecules, and only thins the layer.", "The layer is crowded, in that its weakest molecule gains 0.4 eV less than a lone one in r²SCAN+rVV10. Any one molecule's loss can relieve that, so a fast loss may only thin the layer."]}}, "loss_by_H₂O": {"equation": "C₃H₉Si* + H₂O → C₃H₁₀OSi + H*", "doubts": ["Some of these results are doubtful; see the notes after them."], "top_eV": {"rev-vdW-DF2": 1.15, "HSE06-D3(BJ)": 1.27, "ωB97M-V": 1.22}, "reaction_energy_with_the_by_product_in_the_gas_eV": {"rev-vdW-DF2": 0.29, "optB88-vdW": 0.51, "HSE06-D3(BJ)": 0.46, "ωB97M-V": 0.45}, "vibrations": "calculated", "log10_rate_per_molecule_per_second": {"rev-vdW-DF2": [-12.5, -9.8], "HSE06-D3(BJ)": [-14.0, -11.0, -9.0], "ωB97M-V": [-13.4, -10.5, -8.6]}, "notes_on_the_results": {"doubts": ["The layer is crowded, in that its weakest molecule gains 0.4 eV less than a lone one in r²SCAN+rVV10. Any one molecule's loss can relieve that, so a fast loss may only thin the layer."]}}}}, "precursor_on_a_full_layer": {"SiO₂": {"note": "These take the layer as given, though r²SCAN+rVV10 doesn't show it to stay at 350 °C.", "cell": "1.45 nm², with 149 atoms in the slab and its layer, 1×1 k-points and a cutoff of 540 eV", "not_searched": ["The clean face's reaction Al(iBu)₃ → AlC₈H₁₈* + C₄H₉* wasn't searched here."], "whole_molecule": {"held_by": "no bond or hydrogen bond, going by distances", "shortest_distances_Å": {"its Al to an inhibitor's H": 2.33}, "height_of_its_Al_above_the_undisturbed_layer's_highest_heavy_atom_Å": 1.7, "bader_charge_of_the_bound_molecule_e": 0.01, "binding_energy_eV": {"r²SCAN+rVV10": -0.7, "rev-vdW-DF2": -0.66, "optB88-vdW": -1.01, "HSE06-D3(BJ)": -0.81, "ωB97M-V": -0.83, "spread": "0.35 eV (50%)"}, "vibrations": "estimated", "desorption": {"log10_rate_constant_per_second": {"r²SCAN+rVV10": [12.4, "at once", "at once"], "rev-vdW-DF2": [12.9, "at once", "at once"], "optB88-vdW": [8.8, 10.8, 12.2], "HSE06-D3(BJ)": [11.1, 12.7, "at once"], "ωB97M-V": [10.9, 12.6, "at once"], "spread": [4.1, null, null]}}}, "fastest_reaction_by_r²SCAN+rVV10_at_250_C": {"equation": "O–H* + Al(iBu)₃ → O–Al(iBu)₂* + isobutane", "sort": "exchange of its iBu with the face's O–H", "lengths_at_its_top_Å": {"O–H, parting": 1.17, "Al–C, parting": 2.09, "H–C, forming": 1.56, "Al–O, forming": 1.97}, "barrier_eV": {"r²SCAN+rVV10": 1.72, "rev-vdW-DF2": 1.92, "optB88-vdW": 1.8, "HSE06-D3(BJ)": 1.91, "ωB97M-V": 1.7, "spread": "0.22 eV (13%)"}, "desorption_barrier_of_the_by_product_eV": {"r²SCAN+rVV10": 0.41, "rev-vdW-DF2": 0.41, "optB88-vdW": 0.58, "HSE06-D3(BJ)": 0.45, "ωB97M-V": 0.45, "spread": "0.17 eV (41%)"}, "vibrations": "estimated", "log10_prefactor_per_second_at_250_C": 10.3}, "log10_rate_of_the_fastest_reaction_per_site_per_second": {"r²SCAN+rVV10": [-17.2, -15.0, -13.4], "rev-vdW-DF2": [-20.1, -17.3, -15.3], "optB88-vdW": [-14.6, -12.8, -11.6], "HSE06-D3(BJ)": [-18.3, -15.8, -14.1], "ωB97M-V": [-15.5, -13.6, -12.2], "spread": [5.5, 4.5, 3.7]}}}, "precursor_on_a_layer_with_one_molecule_missing": {"Mo(110)": {"note": "These take the layer as given, though r²SCAN+rVV10 doesn't show it to stay at 150 or 250 or 350 °C.", "cell": "1.54 nm², with 130 atoms in the slab and its layer, 2×2 k-points and a cutoff of 510 eV", "not_searched": ["No further reaction was searched, since in the learned potential the precursor reacts freely with the face itself."], "whole_molecule": {"held_by": "bonding of its Al to the face's Mo and bonding of its C to the face's Mo", "shortest_distances_Å": {"its Al to the face's Mo": 2.74}, "height_of_its_Al_above_the_undisturbed_layer's_highest_heavy_atom_Å": -2.4, "binding_energy_eV": {"r²SCAN+rVV10": -2.25, "rev-vdW-DF2": -1.9, "optB88-vdW": -2.12, "spread": "0.35 eV (16%)"}, "vibrations": "estimated", "desorption": {"log10_prefactor_per_second_at_250_C": 21.7, "log10_rate_constant_per_second": {"r²SCAN+rVV10": [-4.6, 0.4, 3.8], "rev-vdW-DF2": [-0.4, 3.8, 6.7], "optB88-vdW": [-3.1, 1.6, 4.8], "spread": [4.2, 3.4, 2.9]}}}, "fastest_reaction_by_r²SCAN+rVV10_at_250_C": {"equation": "Al(iBu)₃ → Al(iBu)₂* + iBu*", "sort": "scission of its Al–iBu bond", "lengths_at_its_top_Å": {"Al–C, parting": 2.56}, "barrier_eV": {"r²SCAN+rVV10": 0.13, "rev-vdW-DF2": 0.09, "optB88-vdW": 0.14, "spread": "0.05 eV (38%)"}, "top_eV": {"r²SCAN+rVV10": -2.12, "rev-vdW-DF2": -1.8, "optB88-vdW": -1.98, "spread": "0.32 eV (15%)"}, "vibrations": "estimated", "log10_prefactor_per_second_at_250_C": 12.3}, "log10_rate_of_the_fastest_reaction_per_site_per_second": {"r²SCAN+rVV10": [4.2, 3.9, 3.2], "rev-vdW-DF2": [4.1, 3.5, 0.6], "optB88-vdW": [2.8, 2.2, 1.0], "spread": [1.4, 1.7, 2.6]}, "other_reactions": [{"equation": "Al(iBu)₃ → its products* (Al–C parted)", "doubts": ["Some of these results are doubtful; see the notes after them."], "notes_on_the_results": {"doubts": ["No barrier was found.", "At 250 °C its product mostly falls back.", "That nothing hinders its way from the gas is the learned potential's finding alone."]}}]}, "SiO₂": {"note": "These take the layer as given, though r²SCAN+rVV10 doesn't show it to stay at 350 °C.", "cell": "1.45 nm², with 137 atoms in the slab and its layer, 1×1 k-points and a cutoff of 540 eV", "not_searched": ["The clean face's reaction Al(iBu)₃ → AlC₈H₁₈* + C₄H₉* wasn't searched here."], "whole_molecule": {"held_by": "bonding of its Al to the face's O", "shortest_distances_Å": {"its Al to the face's O": 2.06}, "height_of_its_Al_above_the_undisturbed_layer's_highest_heavy_atom_Å": -0.1, "bader_charge_of_the_bound_molecule_e": 0.03, "binding_energy_eV": {"r²SCAN+rVV10": -1.08, "rev-vdW-DF2": -0.89, "optB88-vdW": -1.35, "HSE06-D3(BJ)": -1.11, "ωB97M-V": -1.23, "spread": "0.46 eV (43%)"}, "vibrations": "estimated", "desorption": {"log10_prefactor_per_second_at_250_C": 20.4, "log10_rate_constant_per_second": {"r²SCAN+rVV10": [8.9, 11.1, 12.6], "rev-vdW-DF2": [11.1, 12.9, "at once"], "optB88-vdW": [5.7, 8.5, 10.4], "HSE06-D3(BJ)": [8.5, 10.8, 12.4], "ωB97M-V": [7.2, 9.7, 11.4], "spread": [5.4, 4.4, null]}}}, "fastest_reaction_by_r²SCAN+rVV10_at_250_C": {"equation": "O–H* + Al(iBu)₃ → O–Al(iBu)₂* + isobutane", "sort": "exchange of its iBu with the face's O–H", "lengths_at_its_top_Å": {"O–H, parting": 1.1, "Al–C, parting": 2.11, "H–C, forming": 1.64, "Al–O, forming": 1.97}, "barrier_eV": {"r²SCAN+rVV10": 0.66, "rev-vdW-DF2": 0.68, "optB88-vdW": 0.7, "HSE06-D3(BJ)": 0.71, "ωB97M-V": 0.77, "spread": "0.11 eV (17%)"}, "top_eV": {"r²SCAN+rVV10": -0.42, "rev-vdW-DF2": -0.21, "optB88-vdW": -0.65, "HSE06-D3(BJ)": -0.4, "ωB97M-V": -0.46, "spread": "0.44 eV (105%)"}, "reaction_energy_with_the_by_product_in_the_gas_eV": {"r²SCAN+rVV10": -2.45, "rev-vdW-DF2": -2.2, "optB88-vdW": -2.53, "HSE06-D3(BJ)": -2.37, "ωB97M-V": -2.54, "spread": "0.34 eV (14%)"}, "desorption_barrier_of_the_by_product_eV": {"r²SCAN+rVV10": 0.39, "rev-vdW-DF2": 0.33, "optB88-vdW": 0.57, "HSE06-D3(BJ)": 0.41, "ωB97M-V": 0.49, "spread": "0.24 eV (62%)"}, "vibrations": "calculated and estimated", "log10_prefactor_per_second_at_250_C": 12.6}, "log10_rate_of_the_fastest_reaction_per_site_per_second": {"r²SCAN+rVV10": [0.9, 0.0, -0.6], "rev-vdW-DF2": [-1.6, -2.0, -2.3], "optB88-vdW": [3.6, 2.2, 1.3], "HSE06-D3(BJ)": [0.7, -0.2, -0.8], "ωB97M-V": [1.4, 0.4, -0.3], "spread": [5.2, 4.2, 3.6]}, "other_reactions": [{"equation": "O–[C₃H₉Si]* + Al(iBu)₃ → O–Al(iBu)₂* + [C₃H₉Si]iBu, where the inhibitor's group is in square brackets", "doubts": ["Some of these results are doubtful; see the notes after them."], "r²SCAN+rVV10": {"reaction_energy_with_the_by_product_in_the_gas_eV": -1.19}, "notes_on_the_results": {"doubts": ["Other bonds changed too, or an inhibitor was pushed up, and the energies include that."]}}]}}, "comparison": {"about": "These are calculated steps on ideal slabs, and no forecast of whether or where a film grows, even where the methods agree. A rule that we built on such steps called 22 of 50 published cases of selective deposition rightly (44%), where always saying “no selectivity” gets 25. What follows comes from the same states as the rates above. The precursor's uptake is how often an empty site gains it for at least a second. Where the bound molecule stays that long, every collision is assumed to count, less any that a calculated saddle before that state turns back. Otherwise it's the collisions times the chance of its likeliest reaction that leaves its central atom there. It has a range where a product can fall back or carry that atom off, or where the whole molecule, if it ignored its neighbours, would fill most sites but leaves within a second, as the further step that uses that state up takes a second or no time. Where r²SCAN+rVV10 has a by-product leave within that second, its calculated exit is the further step, and gives no range. By our own criterion the inhibitor stays where a lone molecule takes the layer's form within 100 s at 100 Pa, and then can't return to the gas within a second. A form that loses an H to a metal, or an acidic one to a bare metallic nitride's N or a metal's adsorbed O (whose hop to the metal is assumed), stays instead unless it's over 0.2 eV uphill in free energy, with that H adsorbed or gone as H₂ at 0.1 Pa, and always where we lack the H's energy. The layer is then taken to be complete, unless heat removes one of its molecules, or takes one over the top of a scission on a metal (other than a β hydrogen's), within a second, which may only thin it, and the precursor then has no rate. Nor has it where a form that wouldn't last crosses such a top, or loses one of two fragments other than H, sooner than it returns to the gas. Otherwise, where no form stays the surface is taken to be clean, though a few molecules may still break there, and where only another form does, whose layer wasn't calculated, the precursor has no rate. A layer is full by our own cut-off on what a further molecule gains, and a missing molecule's site is as it was before the inhibitor came. Further bonds, cross-links and reactions of a molecule's leftover ligands are left out, and only a few sorts of loss were searched. A form that has given off a by-product is assumed not to return, though on a hydroxylated oxide it might, by taking a neighbouring OH's proton.", "the_inhibitor's_fate": {"Mo(110)": {"note": "These leave out a possible way of decomposing, which wasn't searched.", "r²SCAN+rVV10": ["thins or decomposes", "thins or decomposes", "thins or decomposes"], "rev-vdW-DF2": ["thins or decomposes", "thins or decomposes", "thins or decomposes"], "optB88-vdW": ["thins or decomposes", "thins or decomposes", "thins or decomposes"]}, "SiO₂": {"r²SCAN+rVV10": ["stays", "stays", "is thinned by heat"], "rev-vdW-DF2": ["stays", "stays", "is thinned by heat"], "optB88-vdW": ["stays", "stays", "is thinned by heat"], "HSE06-D3(BJ)": ["stays", "stays", "is thinned by heat"], "ωB97M-V": ["stays", "stays", "is thinned by heat"]}}, "log10_of_the_precursor's_uptake_on_Mo(110)_over_that_on_SiO₂": {"without the inhibitor": {"r²SCAN+rVV10": [0.0, 0.0, 0.0], "rev-vdW-DF2": [0.0, 0.0, 0.4], "optB88-vdW": [0.0, 0.0, 0.0], "spread": [0.0, 0.0, 0.4]}}, "at_250_C": {"the inhibitor": "By r²SCAN+rVV10, on Mo(110) the inhibitor thins or decomposes, and on SiO₂ it stays. On Mo(110) heat breaks up a better-held molecule of the layer in very roughly 10^-10 s (C₅H₁₄NSi* → CH₂* + C₄H₁₂NSi*, -0.3 eV), though its fragments may rejoin. What that leaves can differ from the calculated gap. On Mo(110) H₂O removes a better-held molecule of the layer in about 10^-1 s (C₅H₁₄NSi* + H₂O → SiMe₃(NMe₂) + OH*, +0.4 eV), which may only thin it, as it's crowded. What that leaves can differ from the calculated gap. On SiO₂ the inhibitor's own barrier is rough, as its top is no saddle. On SiO₂ heat removes a better-held molecule of the layer in very roughly 10^1 s (C₃H₉OSi* + H* → C₃H₁₀OSi, +2.2 eV), but that uses up the acidic H, and so only thins it. What that leaves can differ from the calculated gap. On SiO₂ one more molecule would still lower the free energy, by about 0.5 eV. On SiO₂ our full layer is denser than most measured trimethylsilyl layers on silica, so a real one may block far less.", "without the inhibitor": "By r²SCAN+rVV10, on Mo(110) the precursor binds by 3.0 eV and stays, and is assumed to be taken up at every collision, which is an upper limit, as any barrier on its way in is left out. On SiO₂ the precursor is taken up by reacting (O–H* + Al(iBu)₃ → O–Al(iBu)₂* + isobutane), at about 10^4 s⁻¹. Its calculated uptake is within tenfold on the two by all 3 methods. It's over 1 s⁻¹ on both by all 3 methods."}}, "run_times": {"about": "Measured hours of all the calculations that this pair draws on, most of which other records share. A card is a GPU.", "programs": ["dft", "dft", "PET-MAD-S 1.6.0", "simple-dftd3 1.7"], "r²SCAN+rVV10": {"core_hours": 2464.12}, "rev-vdW-DF2": {"core_hours": 183.37}, "optB88-vdW": {"core_hours": 208.08}, "HSE06-D3(BJ)": {"core_hours": 50.07, "card_hours": 0.13}, "ωB97M-V": {"core_hours": 139.84, "card_hours": 0.24}, "searches, and other runs": {"core_hours": 587.3, "card_hours": 0.23}}}